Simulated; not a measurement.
{"formula": "K2PaPuSe4", "space_group": "P2/m", "property": "orbital make-up of the electronic states", "method": {"name": "r²SCAN+rVV10, with Löwdin's projections of the states", "program": "our DFT code", "known_error": "In our tests on 61 crystals, our DFT code and VASP agreed within 0.05 eV on a centre and 1 point on a share nine times in ten, but another choice of orbitals often changes a share by 10 to 60% of itself, and typically moves a centre by 0.1 eV, or by 0.3 for an early metal's d and 0.7 for a metal's p."}, "notes": ["Our DFT code projects the states on free atoms' orbitals, made orthogonal by Löwdin's method, and our own script averages over energy, so counts and shares are approximate.", "A shell's centre is the mean energy of the middle 80% of its filled states, over all its element's atoms, and its marks are the means around their 10% and 90% points. Its count includes its share of the bonds, so a formally empty shell has one too.", "Energies are from the Fermi level, and states are counted down to −12 eV, or −17 for K 3p, Pa 6d, Pu 6d and Se 4p. A shell may have gaps between its marks, so its centre is a mean and needn't be a level. Weight in a distant band can pull a mark far out, and the centre too.", "In reality the 5f states of Pa and Pu are much changed by spin–orbit coupling and by correlation, which are left out, so their figures are only a rough guide.", "Densities of states are of both spins, and are converged to about 5%, except beside narrow peaks and in dips. Those at the Fermi level are averaged over about 0.1 eV, so beside a steep edge they take in its tail.", "The empty d shell of K isn't projected on, though those of Ca, Sr and Ba are. So the other atoms' figures take in part of that weight, and can read up to about a fifth higher than they would beside one of those three.", "The rest of the states lies in shells that aren't named, such as most elements' outer s, or in no orbital, as between the atoms. Most metals' empty p shells aren't projected on, so their neighbours' counts and shares take in part of that weight.", "The d shells of Pa and Pu are wide enough to take in part of the neighbours' states, so their weight in the filled states and at the Fermi level can be too high.", "These states are calculated without spin–orbit coupling, which would split Se 4p.", "The remaining notes are on the crystal's structure and ground state.", "Few compounds of Pa have been made, so a missing competing phase is likelier than usual.", "A partly filled 5f shell has several states in r²SCAN, and a calculation can end in one that is up to 0.1 eV per atom above the lowest, with another gap and another ranking of the magnetic orders.", "The ground state's moments on protactinium and plutonium are the spins alone, without the orbital moments that spin–orbit coupling brings. The real moments on protactinium and plutonium, and their order, may be quite different, or they may vanish.", "r²SCAN puts the filled 5f levels of protactinium and plutonium too high and the empty ones too low, which can close a gap, and then makes its magnetic order unreliable.", "r²SCAN+rVV10 can give a metal moments that are too large, or that the real one lacks, and can choose the wrong order."], "caution": "The crystal's structure or ground state is in some doubt; see the notes after the results.", "structure": {"cell": {"a": 7.384, "b": 4.247, "c": 7.984, "beta": 107.8}, "sites": [["K", "1a", 0, 0, 0], ["K", "1e", 0.5, 0.5, 0], ["Pa", "1f", 0, 0.5, 0.5], ["Pu", "1g", 0.5, 0, 0.5], ["Se", "2m", 0.2321, 0, 0.713], ["Se", "2n", 0.2547, 0.5, 0.2862]], "relaxed_in": "r²SCAN+rVV10", "starting_structure": "a calculated one from the Alexandria database"}, "values": {"filled_shells": {"K 3p": {"electrons_per_atom": 6.0, "centre_eV": -15.21, "lower_mark_eV": -15.4, "upper_mark_eV": -14.9}, "Pa 6d": {"electrons_per_atom": 2.4, "centre_eV": null, "lower_mark_eV": null, "upper_mark_eV": -1.9}, "Pa 5f": {"electrons_per_atom": 1.9, "centre_eV": -1.13, "lower_mark_eV": -3.5, "upper_mark_eV": -0.1}, "Pu 6d": {"electrons_per_atom": 1.9, "centre_eV": null, "lower_mark_eV": null, "upper_mark_eV": -2.6}, "Pu 5f": {"electrons_per_atom": 5.5, "centre_eV": -0.91, "lower_mark_eV": -2.1, "upper_mark_eV": -0.2}, "Se 4p": {"electrons_per_atom": 4.7, "centre_eV": -3.67, "lower_mark_eV": -4.8, "upper_mark_eV": -2.9}}, "states_at_the_fermi_level_per_eV_per_atom": 0.61, "mean_states_per_eV_per_atom_in_ranges_from_the_fermi_level": {"−1.5 to 0 eV": 0.54, "−0.3 to 0 eV": 0.52, "0 to 0.3 eV": 0.61, "0 to 1.5 eV": 1.17}, "shares_at_the_fermi_level_percent": {"Pu 5f": 40, "Pa 5f": 37, "Pa 6d": 10, "Pu 6d": 6, "Se 4p": 3, "the rest": 3}, "states_at_the_fermi_level_per_eV_per_atom_of_its_element": {"Pa 6d": 0.49, "Pa 5f": 1.81, "Pu 6d": 0.27, "Pu 5f": 1.96, "Se 4p": 0.04}}, "ground_state": {"method": "r²SCAN+rVV10", "program": "our DFT code", "energy_above_hull_meV_per_atom": 16, "magnetic_order": "ferromagnetic", "kind_of_order_is_decided_in_this_method": false}, "notes_on_the_results": {"notes": ["Part of Pa 6d lies far down, among the s bands, which pull its lower mark down to −13.2 eV, and can pull its centre too, which comes out at −4.95 eV, so neither is given as a value.", "Part of Pu 6d lies far down, among the s bands, which pull its lower mark down to −13.6 eV, and can pull its centre too, which comes out at −5.30 eV, so neither is given as a value.", "Within 1.5 eV of the Fermi level the density of states, per eV and atom and averaged over about 0.1 eV, is highest (2.32) at +1.35 eV. Within 1.5 eV of the Fermi level it is lowest (0.087) at −0.75 eV.", "The remaining notes are on the crystal's structure and ground state.", "The magnetic order is undecided, since the lowest states are too close to rank with confidence."]}, "run_times": {"this_property": ["Our DFT code, r²SCAN+rVV10 single point with density of states (8 atoms, 225 k-points, 1,440-point k-mesh for the density of states, spin-polarised): 4.1 min on 16 vCPUs (Intel Xeon)."]}}